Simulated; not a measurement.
{"formula": "SnBiSb2", "space_group": "R-3m", "property": "Mössbauer parameters", "of": {"nucleus": "119Sn"}, "method": {"name": "r²SCAN+rVV10", "program": "dft", "known_error": "In our tests its isomer shifts missed 27 measured ones by 0.12 mm/s on average, and its splittings were typically a quarter off, and too large for tin(II)."}, "notes": ["The parameters are for atoms at rest. Velocities are for the γ ray of 23.87 keV. The splitting has the sign of eQVzz, for the excited level's tabulated quadrupole moment Q of −132 mb (Stone, IAEA, INDC(NDS)-0833, 2021).", "The isomer shift is against CaSnO₃ or SnO₂, from the density at the nucleus by a straight line that is fitted to the measured shifts of 27 sites. How well it ranks similar crystals hasn't been tested.", "Spin–orbit coupling is left out, which can move the gradients at and beside Sn, Bi and Sb. In our tests it moved some heavy elements' by next to nothing, and Bi's in Bi₂Se₃ by over half."], "values": {"sites": {"Sn": {"isomer_shift_mm_per_s": 2.5, "quadrupole_splitting_mm_per_s": -0.04, "Vzz_1e21_V_per_m2": 0.44, "asymmetry": 0, "Vzz_axis": "along c"}}}, "structure": {"cell": {"a": 4.387, "c": 21.551}, "sites": [["Sn", "3a", 0, 0, 0], ["Bi", "3b", 0, 0, 0.5], ["Sb", "6c", 0, 0, 0.2538]], "relaxed_in": "r²SCAN+rVV10", "starting_structure": "a calculated one from the Alexandria database"}, "ground_state": {"method": "r²SCAN+rVV10", "program": "dft", "energy_above_hull_meV_per_atom": 33, "magnetic_order": "none"}, "notes_on_the_results": {"notes": ["By Löwdin's projections, Sn's valence shell holds 1.60 s and 2.36 p electrons, of which the p orbital along the axis of Vzz holds 0.79 electrons, and the two across it 0.79 each on average. These counts move charge from anions to cations, so they compare only between sites with like neighbours, and to about 0.03 electron. In our tests an imbalance of under 0.2 electron followed the gradient poorly. In a few test crystals an s electron was worth about +3.6 mm/s of shift, and a p electron −0.4."]}, "run_times": {"this_property": ["r²SCAN+rVV10 single point with electric field gradients, 2 runs (4 atoms): 10 s (4,000 k-points) and 15 s (8,788 k-points) on 16 vCPUs (AMD EPYC).", "r²SCAN+rVV10 single point (4 atoms, 2,048 k-points): 32 s on 4 vCPUs (AMD EPYC).", "Together these used 8.8 vCPU-minutes."]}}